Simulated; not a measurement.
{"formula": "ReB2", "space_group": "P6_3/mmc", "property": "the elastic constants, and the bulk, shear and Young's moduli", "method": {"name": "small strains, starting from the crystal as relaxed in vdW-DF2", "program": "VASP 6.6.1", "run_in": "vdW-DF2", "as_run": ["VASP strained the relaxed crystal, in vdW-DF2."], "in_general": "The cell is strained slightly along each independent direction, its atoms are relaxed, and the elastic constants are read from the stresses, in the ground state's own method and magnetic order. The moduli are Hill's means for a dense polycrystal at 0 K. They say how a perfect crystal gives at first, and nothing of when it yields or breaks. Our DFT code, VASP or ABINIT gives the forces and stresses, and our own scripts fit the constants to them. Outside our DFT code they also relax the atoms, and they correct VASP's stress for its cutoff."}, "notes": ["VASP strained the relaxed crystal, in vdW-DF2."], "values": {"bulk_modulus_in_GPa": 300, "shear_modulus_in_GPa": 246, "Young's_modulus_in_GPa": 580}, "structure": {"cell": {"a": 2.957, "c": 7.599}, "sites": [["Re", "2c", "1/3", "2/3", 0.25], ["B", "4f", "1/3", "2/3", 0.5458]], "relaxed_in": "vdW-DF2", "starting_structure": "a measured one from the Crystallography Open Database"}, "notes_on_the_results": {"notes": ["Elastic constants in GPa (atoms relaxed under strains of about 2%, x along a and y in the plane of a and b): C₁₁ = 584, C₁₂ = 122, C₁₃ = 105, C₃₃ = 908, C₄₄ = 220.", "A polycrystal, by Hill's mean: bulk modulus 300 GPa, shear modulus 246 GPa, Young's modulus 580 GPa, Poisson's ratio 0.18."]}, "run_times": {"this_calculation": ["The learned potential PET-OMat, finite-difference Hessian to precondition DFT's relaxation, 4 runs (6 atoms): 9 to 10 s each on 4 vCPUs (AMD EPYC), summing to 37 s.", "VASP, vdW-DF2 relaxation in a fixed cell for the elastic constants, 4 runs (6 atoms, 4,761 k-points): from 2.2 min (2 steps) to 12 min (3 steps) on 16 vCPUs (AMD EPYC), summing to 25 min.", "Together these used 6.7 vCPU-hours."]}}